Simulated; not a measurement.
{"formula": "BaLa3Mn4O10", "space_group": "Cc", "property": "magnetic ground state among collinear orders", "method": {"name": "r²SCAN+U (U = 1.7 eV on Mn)", "program": "dft", "known_error": "On oxides and halides with a U in our tests, it told rightly whether a magnet has a net moment or is an antiferromagnet in 158 of 184, missed measured ordered moments by 0.3 μB on average, and gave an order to 10 of 11 that really have none. Its competing phases and elements may have used any of our builds. Put on one zero, their energies agreed within 0.13 meV per atom in nine of ten, but about one magnetic run in fifty ended in another state."}, "notes": ["The moments are spins alone, and a site's is that within a sphere whose radius is about 0.4 of its atom's shortest bond.", "A label such as Mn1 counts that element's sites, in the structure's order.", "In our tests on oxides, the gap in r²SCAN with a U missed measured ones by 0.5 eV on average, and was about as often too wide as too narrow."], "caution": "Some of these results are doubtful; see the notes after them.", "values": {"magnetic_order": "antiferromagnetic", "kind_of_order_is_decided_in_this_method": false, "net_moment_μB_per_formula_unit": 0.0, "site_moments_μB": {"Mn1": [4.0, -4.0], "Mn2": [3.49, -3.49], "Mn3": [3.92, -3.92], "Mn4": [3.89, -3.89], "O5": [0.06, -0.06], "O10": [0.07, -0.07]}, "list_of_orders": [{"order": "the ground state's order (spins opposed in all of the Mn3–Mn4 pairs at 3.60 Å, none of the Mn1–Mn2 pairs at 3.97 Å, none of the Mn1–Mn3 pairs at 4.07 Å, all of the Mn2–Mn4 pairs at 4.07 Å, none of the Mn1–Mn4 pairs at 4.11 Å and all of the Mn2–Mn3 pairs at 4.17 Å)", "energy_meV_per_magnetic_atom": -24}, {"order": "spins opposed in all of the Mn3–Mn4 pairs at 3.60 Å, none of the Mn1–Mn2 pairs at 3.97 Å, half of the Mn1–Mn3 pairs at 4.07 Å, half of the Mn2–Mn4 pairs at 4.07 Å, half of the Mn1–Mn4 pairs at 4.11 Å and half of the Mn2–Mn3 pairs at 4.17 Å", "energy_meV_per_magnetic_atom": -23}, {"order": "spins opposed in all of the Mn3–Mn4 pairs at 3.60 Å, none of the Mn1–Mn2 pairs at 3.97 Å, none of the Mn1–Mn3 pairs at 4.07 Å, all of the Mn2–Mn4 pairs at 4.07 Å, all of the Mn1–Mn4 pairs at 4.11 Å and none of the Mn2–Mn3 pairs at 4.17 Å", "energy_meV_per_magnetic_atom": -23}, {"order": "parallel spins", "energy_meV_per_magnetic_atom": 0}, {"order": "spins opposed in all of the Mn3–Mn4 pairs at 3.60 Å, all of the Mn1–Mn2 pairs at 3.97 Å, all of the Mn1–Mn3 pairs at 4.07 Å, all of the Mn2–Mn4 pairs at 4.07 Å, all of the Mn1–Mn4 pairs at 4.11 Å and all of the Mn2–Mn3 pairs at 4.17 Å", "energy_meV_per_magnetic_atom": 27}]}, "structure": {"cell": {"a": 17.294, "b": 5.605, "c": 11.404, "beta": 109.13}, "sites": [["Ba", "4a", -0.001, 0.0062, 0], ["La", "4a", 0.0027, 0.4819, 0.7629], ["La", "4a", 0.2249, 0.4899, 0.3583], ["La", "4a", 0.2279, 0.0195, 0.1266], ["Mn", "4a", 0.1157, 0.0027, 0.3127], ["Mn", "4a", 0.1178, 0.4947, 0.5636], ["Mn", "4a", 0.3638, 0.0345, 0.9594], ["Mn", "4a", 0.3657, 0.469, 0.6613], ["O", "4a", 0.1013, 0.2757, 0.1825], ["O", "4a", 0.1196, 0.2526, 0.6851], ["O", "4a", 0.133, 0.2549, 0.4508], ["O", "4a", 0.1327, 0.2608, 0.9492], ["O", "4a", 0.251, 0.0421, 0.3438], ["O", "4a", 0.2557, 0.4538, 0.1699], ["O", "4a", 0.3511, 0.3907, 0.9887], ["O", "4a", 0.3663, 0.0975, 0.6343], ["O", "4a", 0.4773, -0.0057, 0.4502], ["O", "4a", 0.4823, 0.4425, 0.2567]], "relaxed_in": "r²SCAN+U (U = 1.7 eV on Mn)", "starting_structure": "a calculated one from the Materials Project"}, "ground_state": {"method": "r²SCAN+U", "program": "dft", "energy_above_hull_meV_per_atom": 34}, "notes_on_the_results": {"notes": ["By their coarse meshes of k-points, the list's energies can be several meV off.", "The magnetic order is undecided, since the lowest states are too close to rank with confidence. One of them has a net moment of 9.0 μB per formula unit, and the values are for another. Spins are opposed in all of the Mn3–Mn4 pairs at 3.60 Å and in all at 3.64 Å. The pairs that O bridges at over 140° are Mn–O–Mn at 3.96 to 4.10 Å (152 to 177°), all parallel; Mn–O–Mn at 4.06 Å (142 to 145°), half opposed; and Mn–O–Mn at 4.16 Å (146°), all opposed.", "This is the lowest state found from 76 collinear starts. The list's distances and energies, per Mn, are from rougher runs with fewer k-points, on the structure relaxed from parallel spins. With the two compared states relaxed and with the full k-points, this state lies 25 meV per Mn below parallel spins. The list leaves out further states, from −22 up.", "The electrons with a U may settle in several states, and this is the lowest that a search found in this cell."]}}